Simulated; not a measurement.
{"formula": "Co2Pd2O7", "space_group": "Fd-3m", "property": "lattice thermal conductivity", "of": {"temperature_K": 600}, "method": {"name": "the phonons' Boltzmann equation with three-phonon, four-phonon and isotope scattering but none by electrons or spins, and wave-like tunnelling between branches, on forces from r²SCAN+U", "program": "The DFT code, phono3py 4.13 and FourPhonon 1.3, with our own scripts for the force constants", "known_error": "In our test on six metals, against the lattice's part in published calculations that have the electrons' scattering, three came within 15% and three were about 2 to 4 times too high, and four carbides and nitrides that we checked for their high values were 4 to 9 times too high."}, "notes": ["The crystal is taken as perfectly ordered, and any mixing of its elements on one kind of site, as in a solid solution, would usually lower the conductivity, and greatly if their masses differ widely.", "The conductivity is a mean over directions, for the perfect lattice as it is at 0 K, whether or not that survives to this temperature.", "The force constants were fitted to the forces in 32 randomly displaced supercells, without the long-range forces of Born charges, which need a gap.", "The forces are those of the ferromagnetic state that was calculated, at 0 K. Heat that the spins carry is left out, and so is their scattering of phonons. That scattering would lower the lattice's part, above all where the spins are disordered.", "The strongest bonds set the cubic forces' share, which says little of a loosely held atom.", "The carriers' medians are weighted by the heat that each mode carries, and that of the free path needn't be the product of the other two. These medians follow whichever modes still carry the heat, so more scattering can raise them.", "Branches are counted from the lowest at each wavevector.", "The phonons' mesh has 343 wavevectors, and a listed mode's share of the heat is that of all its equivalent wavevectors together. The modes nearest Γ also stand for the longer waves that the mesh misses, so their shares, and those of the lowest frequencies, depend on the mesh.", "Tunnelling between branches is in the conductivity, and is left out of the shares of the heat and of the medians.", "An element's sites are numbered in the order in which the structure lists them.", "The heat capacity and the diffusivity too are the vibrations' alone.", "The supercells' electrons are smeared by 0.2 eV, which weakens any anomaly that comes from the Fermi surface.", "Wavevectors q are in the reciprocal axes of the conventional cell.", "The remaining notes are on the crystal's structure and ground state.", "r²SCAN+U can choose the wrong magnetic order, or give one to a crystal that really has none."], "caution": "Some of these results are doubtful; see the notes after them.", "values": {"conductivity_W_per_m_K": 3.6, "isotopically_pure_conductivity_W_per_m_K": 3.6, "conductivity_in_100_nm_grains_W_per_m_K": 3.1, "frequency_below_which_heat_is_carried_in_100_nm_grains_cm-1": {"50%": 91, "90%": 309}, "percent_of_heat_by_the_lowest_three_branches_in_100_nm_grains": 65, "lattice_thermal_diffusivity_mm2_per_s": 0.97, "isochoric_heat_capacity_MJ_per_m3_K": 3.77, "heat_carriers": {"median_free_path_nm": 12, "median_speed_km_per_s": 3.7, "median_lifetime_ps": 2.9, "percent_of_heat_capacity_that_carries_half_the_heat": 0.74}, "frequency_below_which_heat_is_carried_cm-1": {"50%": 85, "90%": 281}, "percent_of_heat_by_frequency_cm-1": {"0 to 50": 17, "50 to 100": 43, "100 to 150": 22, "150 to 200": 4, "200 to 250": 3, "250 to 300": 4, "300 to 350": 2, "350 to 400": 1, "400 to 450": 1, "over 450": 5}, "percent_of_heat_by_branch": {"1": 17, "2": 29, "3": 25, "4": 3, "5": 4, "6": 2, "7 to 66": 20}, "modes_that_carry_the_most_heat": [{"branch": 2, "at": "q = (2/7, 2/7, 0)", "equivalent_wavevectors": 12, "frequency_cm-1": 56, "speed_km_per_s": 4.0, "lifetime_ps": 14, "percent_of_heat": 7.0}, {"branch": 2, "at": "q = (1/7, 1/7, 1/7)", "equivalent_wavevectors": 8, "frequency_cm-1": 33, "speed_km_per_s": 3.8, "lifetime_ps": 16, "percent_of_heat": 6.7}, {"branch": 1, "at": "q = (1/7, 1/7, 1/7)", "equivalent_wavevectors": 8, "frequency_cm-1": 33, "speed_km_per_s": 3.8, "lifetime_ps": 16, "percent_of_heat": 6.7}, {"branch": 3, "at": "q = (3/7, 1/7, 1/7)", "equivalent_wavevectors": 24, "frequency_cm-1": 106, "speed_km_per_s": 5.8, "lifetime_ps": 2.9, "percent_of_heat": 5.6}, {"branch": 3, "at": "q = (2/7, 0, 0)", "equivalent_wavevectors": 6, "frequency_cm-1": 69, "speed_km_per_s": 6.7, "lifetime_ps": 6.3, "percent_of_heat": 5.5}, {"branch": 3, "at": "q = (1/7, 1/7, 1/7)", "equivalent_wavevectors": 8, "frequency_cm-1": 55, "speed_km_per_s": 6.3, "lifetime_ps": 4.8, "percent_of_heat": 5.2}, {"branch": 2, "at": "q = (3/7, 3/7, 1/7)", "equivalent_wavevectors": 24, "frequency_cm-1": 85, "speed_km_per_s": 3.7, "lifetime_ps": 6.2, "percent_of_heat": 4.5}, {"branch": 3, "at": "q = (2/7, 2/7, 0)", "equivalent_wavevectors": 12, "frequency_cm-1": 90, "speed_km_per_s": 5.8, "lifetime_ps": 3.0, "percent_of_heat": 3.2}], "heat_capacity_weighted_anharmonic_linewidth_percent_of_frequency": 5.4, "cubic_forces_at_classical_thermal_displacements_percent_of_harmonic": 18, "four_phonon_percent_of_heat_carrying_phonons_scattering": 12, "tunnelling_percent_of_conductivity": 23}, "structure": {"origin_choice": 2, "cell": {"a": 9.625}, "sites": [["Co", "16c", 0, 0, 0], ["Pd", "16d", 0.5, 0.5, 0.5], ["O", "8a", 0.125, 0.125, 0.125], ["O", "48f", 0.3997, 0.125, 0.125]], "relaxed_in": "r²SCAN+U (U = 2.3 eV on Co)", "starting_structure": "a calculated one from the Alexandria database"}, "ground_state": {"method": "r²SCAN+U", "program": "dft", "energy_above_hull_meV_per_atom": 136, "magnetic_order": "ferromagnetic"}, "notes_on_the_results": {"notes": ["In r²SCAN+U the crystal has no gap, or one of under 0.1 eV. Heat that electrons carry, which is most of a good metal's, is left out, and so is their scattering of phonons. In our test, InAs, InSb and black phosphorus, whose calculated gaps are under 0.1 eV, came within 13% of their measured conductivities. Cu, TiC and θ-TaN came within 15% of the lattice's part in published calculations that have that scattering, but W was 4 times as high. Al was about 2 to 3.5 times as high as published even without it. TiN, HfN, TaC and NbC, which were checked for their high values, were 4 to 9 times as high as published lattice parts.", "The conductivity would be 11% higher without four-phonon scattering, and 1% higher in the relaxation-time approximation.", "Our own correction for the longest sound waves, which phono3py's mesh samples poorly, gives 11% of the conductivity.", "The grains' walls are taken to scatter every phonon. The conductivity in grains includes 0.82 W/(m K) of tunnelling, which was calculated again with the walls' scattering added to the modes' widths.", "Tunnelling isn't calculated again for the mean values without four-phonon scattering and with one isotope of each element, but is held at 0.82 W/(m K).", "By the fitted force constants, the lowest optical mode at Γ is 155 cm⁻¹, with 98% of its kinetic energy on Co; and the lowest mode of the waves that double the cell, at X, is 63 cm⁻¹, with 46% of its kinetic energy on O (44% on O2), 40% on Pd and 14% on Co. A mode can be low because its atoms are heavy, so these shares needn't show which atom is held most loosely.", "At 600 K its phonons are strongly damped. Heat then also shifts their frequencies, which is left out, and can change the value by a third or more.", "A separate calculation of its harmonic spectrum, by frozen waves, found no imaginary mode at its own wavevectors.", "The remaining notes are on the crystal's structure and ground state.", "The Co ions lie on a symmetry axis and, by a rough count from the net moment, may have their d level partly filled, and no run started from a Jahn–Teller distortion that alternates from ion to ion. So r²SCAN+U could have missed a gap that needs such a distortion, or an order of the orbitals or charges.", "The crystal comes out as a metal with its U, which suits insulators: a U favours moments, and an order of charges or orbitals that would open a gap can be missed."]}, "run_times": {"this_property": ["Drawing of randomly displaced supercells: 2 s on 4 vCPUs (AMD EPYC).", "r²SCAN+U single point, 36 runs (spin-polarised): from 73 s (66 atoms, 32 k-points) to 12 min (110 atoms, 50 k-points) on 16 vCPUs, summing to 2.5 h.", "phono3py and FourPhonon, phonon Boltzmann transport with three-phonon scattering and randomly sampled four-phonon processes, after a fit of force constants to given forces (22 atoms, 343 three-phonon q-points): 72 s on 16 vCPUs (Intel Xeon).", "Together these used 41 vCPU-hours."]}}